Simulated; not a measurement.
{"formula": "Rb2HAsO4·6H2O", "space_group": "Cc", "property": "relaxed structure and formation energy", "method": {"name": "r²SCAN", "program": "dft", "known_error": "On oxides and halides in our tests, it missed measured formation enthalpies by 0.07 eV per atom and volumes by 1% on average. Its competing phases and elements may have used any of our builds. Put on one zero, their energies agreed within 0.13 meV per atom in nine of ten, but about one magnetic run in fifty ended in another state."}, "notes": ["The hull is built from a list of measured and predicted phases of these elements, in the same method. Most of those were relaxed by a learned potential and then loosely by DFT, which in a few left the potential's cell as it was.", "The formation energy leaves out zero-point energy, which matters with so much hydrogen.", "A label such as Rb1 counts that element's sites, in the structure's order.", "The formation energy is relative to bcc Rb, H₂ molecules, black As (not its usual form) and O₂ molecules.", "Our list of phases has no other structure of this formula, so none was compared.", "The gap in r²SCAN is typically 20 to 30% too narrow, by our tests."], "structure": {"cell": {"a": 9.275, "b": 9.591, "c": 12.953, "beta": 93.89}, "sites": [["Rb", "4a", 0, 0.1207, 0], ["Rb", "4a", 0.1228, 0.2506, 0.7121], ["H", "4a", 0.0201, 0.0554, 0.2706], ["H", "4a", 0.1006, 0.2302, 0.4514], ["H", "4a", 0.157, 0.4767, 0.4509], ["H", "4a", 0.2029, 0.4685, 0.065], ["H", "4a", 0.2339, 0.1383, 0.4717], ["H", "4a", 0.274, 0.3098, 0.9438], ["H", "4a", 0.2808, 0.1346, 0.1567], ["H", "4a", 0.3068, 0.141, 0.3237], ["H", "4a", 0.335, 0.133, 0.0448], ["H", "4a", 0.3734, 0.1937, 0.8955], ["H", "4a", 0.3671, 0.4799, 0.256], ["H", "4a", 0.3993, 0.0659, 0.6388], ["H", "4a", 0.4302, 0.0414, 0.3695], ["As", "4a", 0.0857, 0.3421, 0.2422], ["O", "4a", 0.0362, 0.3767, 0.3627], ["O", "4a", 0.1425, 0.1614, 0.5003], ["O", "4a", 0.1499, 0.179, 0.234], ["O", "4a", 0.1919, 0.4648, 0.1969], ["O", "4a", 0.2299, 0.4702, -0.0074], ["O", "4a", 0.2792, 0.2108, 0.9239], ["O", "4a", 0.3592, 0.0994, 0.1155], ["O", "4a", 0.3861, 0.1331, 0.3774], ["O", "4a", 0.4262, 0.1631, 0.6606], ["O", "4a", 0.4639, 0.4749, 0.2913]], "relaxed_in": "r²SCAN", "before_relaxation": {"source": "a guess, made by putting other elements into another crystal's structure, and relaxing or resizing it with learned potentials", "space_group": "Cc", "cell": {"a": 9.467, "b": 9.664, "c": 13.029, "beta": 92.82}, "sites": [["Rb", "4a", 0, 0.1317, 0], ["Rb", "4a", 0.1242, 0.2597, 0.7106], ["H", "4a", 0.0166, 0.048, 0.2689], ["H", "4a", 0.0893, 0.2186, 0.4544], ["H", "4a", 0.153, 0.4625, 0.4621], ["H", "4a", 0.1991, 0.4769, 0.0729], ["H", "4a", 0.2183, 0.1262, 0.4766], ["H", "4a", 0.2711, 0.3251, 0.9478], ["H", "4a", 0.2781, 0.1345, 0.1595], ["H", "4a", 0.3005, 0.1313, 0.3296], ["H", "4a", 0.3348, 0.1382, 0.0492], ["H", "4a", 0.3679, 0.2094, 0.8989], ["H", "4a", 0.3685, 0.4694, 0.2586], ["H", "4a", 0.4063, 0.0675, 0.645], ["H", "4a", 0.4203, 0.0333, 0.3758], ["As", "4a", 0.084, 0.3369, 0.2491], ["O", "4a", 0.0299, 0.3673, 0.3691], ["O", "4a", 0.1268, 0.1489, 0.503], ["O", "4a", 0.1447, 0.1746, 0.2368], ["O", "4a", 0.1895, 0.4607, 0.2066], ["O", "4a", 0.2278, 0.4893, 0.0015], ["O", "4a", 0.2747, 0.2277, 0.9263], ["O", "4a", 0.3571, 0.1028, 0.1186], ["O", "4a", 0.373, 0.122, 0.3851], ["O", "4a", 0.43, 0.1638, 0.6658], ["O", "4a", 0.4661, 0.4634, 0.2865]]}}, "values": {"formation_energy_eV_per_atom": -1.253, "energy_above_hull_meV_per_atom": 0, "cohesive_energy_eV_per_atom": 3.68, "band_gap_eV": 4.98, "gap_is_direct": false, "least_direct_gap_eV": 5.06, "density_g_per_cm3": 2.42, "volume_Å3_per_atom": 11.05, "magnetic_order": "none", "dimensions_of_bonding": 3, "is_polar": true, "nearest_neighbours_Å": {"H–O": 0.97, "As–O": 1.67, "Rb–O": 2.81}, "neighbours": {"Rb1 and Rb2": "7 O at 2.81 to 3.36 Å [more O from 3.56 Å]", "H1, H2, H3, H5, H8, H9, H11 and H13": "1 O at 0.97 to 0.98 Å, facing 1 O at 1.75 to 1.93 Å (O–H···O 160 to 174°)", "H4, H6, H7, H10 and H12": "1 O at 0.98 to 1.00 Å, facing 1 O at 1.65 to 1.73 Å (O–H···O 165 to 174°)", "As": "4 O at 1.67 to 1.76 Å [AsO₄ tetrahedron, angles 103 to 115°]", "O1": "1 As at 1.69 Å", "O2, O6 and O10": "2 H at 0.97 to 0.99 Å (103 to 109° apart) and 2 Rb at 2.85 to 3.04 Å (Rb–O–Rb 88 to 102°)", "O3": "1 As at 1.68 Å and 1 Rb at 3.30 Å", "O4": "1 As at 1.67 Å and 1 Rb at 2.81 Å", "O5 and O7": "2 H at 0.98 to 0.99 Å (105 to 109° apart) and 1 Rb at 2.89 to 3.03 Å", "O8": "2 H at 0.98 Å (107° apart) and 2 Rb at 3.00 and 3.36 Å (Rb–O–Rb 82°)", "O9": "1 H at 1.00 Å, 1 As at 1.76 Å and 2 Rb at 3.05 Å"}, "lowest_mixture_of_other_formulas": [{"formula": "Rb2HAsO4·2H2O", "space_group": "P2_1/c", "share_of_atoms": 0.538, "formation_energy_eV_per_atom": -1.43, "structure_is_from": "the Materials Project"}, {"formula": "H2O", "space_group": "Cmc2_1", "share_of_atoms": 0.462, "formation_energy_eV_per_atom": -1.045, "structure_is_from": "the Materials Project"}], "energy_above_that_mixture_meV_per_atom": -1}, "notes_on_the_results": {"notes": ["DFT reaches this structure both by itself and after a learned potential has taken the relaxation's first steps. No distortion of lower symmetry was looked for, except any that an order of spins or orbitals brings, so the crystal may be unstable against one.", "The relaxed crystal is itself among the listed phases, one built by analogy with a form of K₂H₁₃AsO₁₀.", "No moments survive from a start with parallel spins.", "The band gap is indirect, from the zone-boundary point k = (0, 1, 0) to Γ. The least direct gap lies at Γ. Here k is in the reciprocal axes of the conventional cell."]}, "run_times": {"relaxation_and_ground_state": ["The learned potential PET-MAD, first guess at the structure, which DFT may not use (52 atoms): 22 s on 4 vCPUs (AMD EPYC).", "r²SCAN single point, 3 runs (52 atoms): from 21 s (16 k-points, spin-polarised) to 32 s (72 k-points) on 16 vCPUs (Intel Xeon), summing to 75 s.", "r²SCAN relaxation, 2 runs (52 atoms): 15 s (12 k-points, 7 steps) and 18 s (18 k-points, 6 steps) on 16 vCPUs (Intel Xeon).", "r²SCAN single point with band energies, 2 runs (52 atoms, 18 k-points): 14 s (bands at 50 k-points) and 22 s (bands at 21 k-points) on 16 vCPUs.", "Together these used 40 vCPU-minutes."]}}